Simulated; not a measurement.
{"formula": "CsBi4F13", "space_group": "I-4", "property": "relaxed structure and formation energy", "method": {"name": "r²SCAN", "program": "dft", "known_error": "On oxides and halides in our tests, it missed measured formation enthalpies by 0.07 eV per atom and volumes by 1% on average. Its competing phases and elements may have used any of our builds. Put on one zero, their energies agreed within 0.13 meV per atom in nine of ten, but about one magnetic run in fifty ended in another state."}, "notes": ["A learned potential took the relaxation's first steps, and DFT finished it. No distortion of lower symmetry was looked for, except any that an order of spins or orbitals brings, so the crystal may be unstable against one.", "The values with spin–orbit coupling rest on a further run, with no atom moved. All the others leave it out. In our tests on four compounds of Pb, formation energies lay 0.12 eV per atom below measured enthalpies on average without the coupling, and 0.03 below with it.", "The hull is built from a list of measured and predicted phases of these elements, in the same method. Most of those were relaxed by a learned potential and then loosely by DFT, which in a few left the potential's cell as it was.", "Without spin–orbit coupling, which lowers free atoms of Tl, Pb, Bi and Po, the cohesive energy is too high.", "A label such as F1 counts that element's sites, in the structure's order.", "The formation energy is relative to bcc Cs, rhombohedral Bi and F₂ molecules.", "Our list of phases has no other structure of this formula, so none was compared.", "Without spin–orbit coupling, the gap in r²SCAN of a compound of Pb, Bi or Po can be far wider than the real one, as it is in PbTe and Bi₂Te₃.", "With spin–orbit coupling a gap in r²SCAN is usually too narrow, so it needn't be nearer the real one than the gap without."], "structure": {"cell": {"a": 9.289, "c": 6.562}, "sites": [["Cs", "2a", 0, 0, 0], ["Bi", "8g", 0.0429, 0.3049, 0.5013], ["F", "2c", 0, 0.5, 0.25], ["F", "8g", 0.0588, 0.3595, 0.8926], ["F", "8g", 0.0942, 0.8536, 0.6472], ["F", "8g", 0.1171, 0.7528, 0.2769]], "relaxed_in": "r²SCAN", "before_relaxation": {"source": "a guess, made by putting other elements into another crystal's structure, and relaxing or resizing it with learned potentials", "space_group": "I-4", "cell": {"a": 9.275, "c": 6.574}, "sites": [["Cs", "2a", 0, 0, 0], ["Bi", "8g", 0.0442, 0.3049, 0.5025], ["F", "2c", 0, 0.5, 0.25], ["F", "8g", 0.0584, 0.3591, 0.8924], ["F", "8g", 0.0949, 0.8525, 0.6495], ["F", "8g", 0.1176, 0.7542, 0.2789]]}}, "values": {"formation_energy_eV_per_atom": -2.666, "energy_above_hull_meV_per_atom": 12, "cohesive_energy_eV_per_atom": 3.85, "band_gap_eV": 5.61, "gap_is_direct": false, "least_direct_gap_eV": 5.78, "density_g_per_cm3": 7.13, "volume_Å3_per_atom": 15.73, "magnetic_order": "none", "formation_energy_with_spin_orbit_eV_per_atom": -2.537, "band_gap_with_spin_orbit_eV": 4.87, "least_direct_gap_with_spin_orbit_eV": 5.03, "dimensions_of_bonding": 3, "is_polar": false, "nearest_neighbours_Å": {"Bi–F": 2.16, "Cs–F": 2.82}, "neighbours": {"Cs": "12 F (4 at 2.82, 4 at 3.12 and 4 at 3.46 Å)", "Bi": "8 F at 2.16 to 2.77 Å [1 more F at 2.96 Å]", "F1": "4 Bi at 2.48 Å", "F2": "3 Bi (1 at 2.23 and 2 at 2.62 Å) and 1 Cs at 3.46 Å", "F3": "2 Bi at 2.17 and 2.39 Å (125° apart) and 1 Cs at 2.82 Å", "F4": "3 Bi (1 at 2.16, 1 at 2.77 and 1 at 2.96 Å) and 1 Cs at 3.12 Å"}, "shortest_distances_of_other_pairs_Å": {"Bi–Bi": 3.71}, "lowest_mixture_of_other_formulas": [{"formula": "CsBi3F10", "space_group": "Fm-3m", "share_of_atoms": 0.778, "formation_energy_eV_per_atom": -2.697, "structure_is_from": "Alexandria"}, {"formula": "BiF3", "space_group": "Pnma", "share_of_atoms": 0.222, "formation_energy_eV_per_atom": -2.612, "structure_is_from": "the Materials Project"}], "energy_above_that_mixture_meV_per_atom": 12}, "notes_on_the_results": {"notes": ["Through its 8 F, Bi shares a face with 1 Bi, edges with 4 Bi, and corners with 2 Bi. That count leaves out Cs.", "The relaxed crystal is itself among the listed phases, one built by analogy with a form of CsAs₄F₁₃.", "No moments survive from a start with parallel spins.", "The band gap is indirect, from a point near k = (0.25, 0.25, 0) to a point near k = (0, 0, 0.58). The least direct gap lies at a point near k = (0, 0, 0.52). Here k is in the reciprocal axes of the conventional cell."]}, "run_times": {"relaxation_and_ground_state": ["The learned potential PET-MAD, first guess at the structure, which DFT may not use (18 atoms): 9 s on 4 vCPUs (AMD EPYC).", "r²SCAN single point, 3 runs (18 atoms): from 12 s (3×3×3 k-mesh) to 31 s (160 k-points) on 4 vCPUs (Intel Xeon), summing to 63 s.", "r²SCAN relaxation (18 atoms, 32 k-points, 7 steps): 27 s on 4 vCPUs (Intel Xeon).", "r²SCAN single point with band energies, 2 runs (18 atoms, 32 k-points): 10 s (bands at 43 k-points) and 13 s (bands at 40 k-points) on 16 vCPUs (Intel Xeon).", "r²SCAN+SOC single point with band energies, 2 runs (18 atoms, 3×3×3 k-mesh): 17 s (bands at 10 k-points) and 21 s (with a search for the band edges over many further k-points) on 16 vCPUs (Intel Xeon).", "Together these used 23 vCPU-minutes."]}}